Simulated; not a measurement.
{"subject": "Diffusion of one Cl adatom on bare β-Si₃N₄(0001)", "series": ["Adatoms on bare β-Si₃N₄(0001), in which the adatom changes", "Cl adatoms on bare faces of compounds and semiconductors, in which the substrate changes"], "substrate": "The cell has H₁₈N₆₀Si₄₅ and one adatom, in 13.16 × 13.16 Å at 120°, and is 22.8 Å high. The slab was cut from the bulk crystal, with five atomic planes. Its lowest layers are held at the bulk's places, and their cut bonds are capped with H. Its top was annealed with the learned potential PET-MAD-S 1.6, and r²SCAN+rVV10 then chose among several forms. Its lattice constants are r²SCAN+rVV10's. This is the cleaved face, whose threefold Si and twofold N atoms have states in the gap. The crystal's own narrow channels run straight through the slab, to its held back. So a structure in which the slab's atoms have moved far can count some of that gain as binding. The clean slab was relaxed in each semilocal method, also from one random shake, which found nothing lower by over 0.02 eV.", "method": {"r²SCAN+rVV10": "Plane-wave PAW in the DFT code, with a cutoff of 510 eV (the middle of a smooth one), 2 × 2 k-points centred on Γ, Gaussian smearing of 0.01 eV extrapolated to zero, and a dipole correction. Spin is collinear, with a free moment. Each site and saddle is converged to 0.03 eV/Å on DFT's own forces, and each saddle's DFT curvature along its path is negative or nearly zero, unless a doubt says otherwise. Forces had an SCF tolerance of 1e-6 eV an atom, which is looser than the default. Each energy had the default, and the program's search for lower electronic states.", "rev-vdW-DF2": "Converged in the same way in the same cell, with a cutoff of 510 eV. r²SCAN+rVV10's points didn't give its barriers, so it had a search of its own, from those paths.", "PBEsol": "Converged in the same way in the same cell, with a cutoff of 510 eV. r²SCAN+rVV10's points didn't give its barriers, so it had a search of its own, from those paths.", "HSE06+D3(BJ)": "Single points on r²SCAN+rVV10's structures, at 510 eV, with the search for lower electronic states. D3 has its published weights, under which its coefficients can jump along a path, so the barriers are HSE06's without it. Only each route's highest saddle was repeated.", "search": "The learned potential PET-MAD-S v1.6.0 and then PET-OMat-S v1.0.0, corrected to this case's 173 r²SCAN+rVV10 points, proposed the structures. From 17 unlike places it found 4 sites and traced 9 paths between sites. Exchange with the surface's atoms isn't covered. Every energy here is DFT's, but which sites a saddle joins, and the stability of each point in other directions, rest on that corrected potential. Further rounds let routes stop at minima beneath the surface that lie above the lowest site, but DFT converged no lower route, so the sites and routes are the earlier rounds'.", "left_out": "The energies have no zero-point or thermal part, and no spin–orbit coupling. The cell is neutral, and the surface has no defects but those named."}, "known_errors": ["Against 87 measured barriers on flat faces, mostly of metals, r²SCAN+rVV10's median error is 26% (0.08 eV), more often too high than too low, which misses our mark of 20%. Between cases that share an adatom or a substrate and differ by over 0.1 eV, it has the right order in 169 of 186 pairs, with a mean error of 47% of the mean difference. The measurements have errors too, and those of different laboratories sometimes differ severalfold. Only 9 of them aren't on metals (Ge(001), Si(001), TiO2(110), graphene), and there the median error is 31% (0.09 eV), or 26% in PBEsol.", "Against 26 measured adsorption energies of metal atoms, nearly all on metals, r²SCAN+rVV10's median error is 26% (0.53 eV; always guessing the measured median gives 15%), and it binds too strongly in 21. That misses our mark of 10%.", "A harder search from other starts, begun on another potential, was made for 19 random cases of this sort (4 slower ones, on the less symmetric faces above all, had not ended, and may do worse). It changed 1 of 18 barriers by over 0.03 eV (+0.12 eV), and 3 more had a value in only one of the searches. Rearranged structures are only met by chance, and it met one over 0.1 eV below the usual search's lowest in 4 of those cases. In one its lowest site was 0.1 eV (3%) lower.", "Thicker or wider slabs of this sort weren't tried with an adatom."], "meanings": "An adsorption energy is from the clean slab and the free atom, and is negative where the atom binds. A barrier for hopping is the highest saddle on the lowest route that was found from the adatom's lowest site to a copy of it, less that site's energy. A structure counts as rearranged, and not as a site, if an atom of the slab has left its place, or if the adatom lies over 2 Å below where it would touch the slab from above (by covalent radii).", "doubts": ["Some of these results are doubtful; see the notes after them."], "energies_eV": {"barrier for hopping, in the easiest direction": {"rev-vdW-DF2": 1.893, "PBEsol": 1.874}, "adsorption energy": {"r²SCAN+rVV10": -3.3, "rev-vdW-DF2": -3.224, "PBEsol": -3.291, "HSE06+D3(BJ)": -3.167}, "adsorption energy in the rearranged structure": {"r²SCAN+rVV10": -3.53}}, "not_found": ["r²SCAN+rVV10 has no barrier for hopping in the easiest direction, as it didn't converge on a saddle at the top of the path."], "agreement_between_methods": ["The barrier for hopping spans 0.019 eV among these 2 methods, or 1% of their mean size.", "The adsorption energy spans 0.133 eV among these 4 methods, or 4% of their mean size.", "They agree on the sign of each energy that more than one of them gives."], "sites_and_saddles_in_r²SCAN+rVV10": {"lowest site": {"nearest_neighbours_A": "1 Si at 2.02", "height_over_the_clean_slab's_outermost_atom_A": 1.59, "most_displaced_atom_of_the_slab": "Si, by 0.37 Å", "adatom's_Bader_charge_e": -0.77, "adatom's_Hirshfeld_moment_muB": 0.01, "cell's_moment_muB": 1.0, "highest_filled_and_lowest_empty_level_at_the_sampled_k_points_from_the_vacuum_eV": {"r²SCAN+rVV10": [-6.35, -5.9], "HSE06+D3(BJ)": [-6.88, -5.55]}, "atoms_around_the_adatom_A": "Cl 0.00 0.00 0.00; Si 1.03 -0.03 -1.74; N 2.07 -1.47 -1.62; N 1.96 1.38 -1.89; N -2.24 0.93 -1.85; N 0.08 -0.04 -3.22; N -0.38 -2.88 -1.83; Si -1.67 0.13 -3.21; Si 1.20 -2.89 -2.06"}, "other site 1": {"energy_over_the_lowest_site_eV": 0.083, "nearest_neighbours_A": "1 Si at 2.02", "height_over_the_clean_slab's_outermost_atom_A": 1.56, "most_displaced_atom_of_the_slab": "N, by 0.78 Å", "adatom's_Bader_charge_e": -0.78, "adatom's_Hirshfeld_moment_muB": 0.0, "cell's_moment_muB": 1.0, "highest_filled_and_lowest_empty_level_at_the_sampled_k_points_from_the_vacuum_eV": {"r²SCAN+rVV10": [-6.27, -4.86]}, "atoms_around_the_adatom_A": "Cl 0.00 0.00 0.00; Si 0.94 -0.50 -1.71; N -2.31 0.51 -1.85; N 1.82 -2.02 -1.49; N 2.42 0.31 -2.01; N 0.03 -0.44 -3.19; Si -1.71 -0.30 -3.20; N -0.54 -3.48 -1.77; Si -2.92 1.96 -2.03; Si 1.05 -3.42 -2.00; Si 3.31 -1.37 -2.12"}, "other site 2": {"energy_over_the_lowest_site_eV": 1.947, "nearest_neighbours_A": "1 N at 1.74", "height_over_the_clean_slab's_outermost_atom_A": 0.93, "most_displaced_atom_of_the_slab": "Si, by 0.46 Å", "adatom's_Bader_charge_e": 0.01, "adatom's_Hirshfeld_moment_muB": 0.01, "cell's_moment_muB": 1.0, "highest_filled_and_lowest_empty_level_at_the_sampled_k_points_from_the_vacuum_eV": {"r²SCAN+rVV10": [-5.67, -3.33]}, "atoms_around_the_adatom_A": "Cl 0.00 0.00 0.00; N 0.40 -1.21 -1.18; Si 1.87 1.57 -1.35; Si 2.14 -1.51 -1.09; N 2.78 0.16 -0.97; Si -0.64 -1.20 -2.62; N -1.65 0.17 -2.58; N 0.77 1.45 -2.66; N -1.41 2.56 -1.16; Si -0.95 1.76 -2.56; N -1.67 -2.61 -2.63; N -3.84 -0.83 -1.14; N 2.65 2.96 -1.16"}, "rearranged structure": {"energy_over_the_lowest_site_eV": -0.23, "nearest_neighbours_A": "1 Si at 2.01", "height_over_the_clean_slab's_outermost_atom_A": 1.59, "most_displaced_atom_of_the_slab": "Si, by 1.51 Å, with its neighbours 1 N at 1.61, 1 N at 1.69, 1 N at 1.75 Å", "adatom's_Bader_charge_e": -0.77, "adatom's_Hirshfeld_moment_muB": 0.0, "cell's_moment_muB": 1.0, "highest_filled_and_lowest_empty_level_at_the_sampled_k_points_from_the_vacuum_eV": {"r²SCAN+rVV10": [-6.49, -5.95]}, "atoms_around_the_adatom_A": "Cl 0.00 0.00 0.00; Si -0.44 -0.88 -1.76; N -2.22 -1.18 -1.65; N 0.58 -2.28 -1.92; N 1.93 1.41 -1.90; N -0.14 -0.03 -3.26; N -2.37 1.69 -1.85; Si 0.93 1.37 -3.21; Si -3.08 0.28 -2.09; Si 2.31 -2.35 -2.15"}}, "in_the_other_searches": {"rev-vdW-DF2": {"lowest site": {"nearest_neighbours_A": "1 Si at 2.04", "size_of_the_adatom's_moment_muB": 0.01}, "saddle of the easiest hop": {"nearest_neighbours_A": "1 N at 1.75", "size_of_the_adatom's_moment_muB": 0.01}}, "PBEsol": {"lowest site": {"nearest_neighbours_A": "1 Si at 2.03", "size_of_the_adatom's_moment_muB": 0.01}, "saddle of the easiest hop": {"nearest_neighbours_A": "1 N at 1.73", "size_of_the_adatom's_moment_muB": 0.01}}}, "clean_surface": {"band_edges_on_a_Γ_centred_3x3_mesh_from_the_vacuum_eV": {"r²SCAN+rVV10": [-6.19, -3.34], "HSE06+D3(BJ)": [-6.75, -3.02]}, "the_same_at_the_k_points_of_the_adatom's_runs,_which_can_miss_the_edges": {"r²SCAN+rVV10": [-6.19, -3.35], "HSE06+D3(BJ)": [-6.75, -3.03]}}, "free_atom": {"moment_muB": {"r²SCAN+rVV10": 1.0, "rev-vdW-DF2": 1.0, "PBEsol": 1.0, "HSE06+D3(BJ)": 1.0}}, "notes_on_the_results": {"doubts": ["The search in rev-vdW-DF2 ended with a site or path that DFT hadn't converged and that might change a barrier.", "r²SCAN+rVV10 converged on a lower minimum than the one given, which the search's last paths don't include, so it may have missed a lower site.", "The search met a structure in which the atom has gone beneath the surface, or displaced or reacted with its atoms, and which is 0.23 eV lower in r²SCAN+rVV10. So any barriers are those of a metastable adatom, and the barrier to that structure, which wasn't calculated, may be lower.", "In r²SCAN+rVV10 a path between sites that is lower than the hop leads down into a rearranged structure, on the corrected potential. It wasn't counted as a hop, so the atom may well sink or react before it hops, and no rates are given.", "At the other site 1 an atom far from the adatom has moved by 0.6 Å, so its energy probably depends on the cell's size.", "At the rearranged structure an atom far from the adatom has moved by 1.4 Å, so its energy probably depends on the cell's size."]}, "run_times": ["r²SCAN+rVV10 relaxation of a clean slab (123 atoms): 97 s on 16 vCPUs (AMD EPYC).", "search for sites and paths on the learned potential PET-MAD-S v1.6.0 (124 atoms): 828 s on 16 vCPUs (AMD EPYC).", "r²SCAN+rVV10 single points that steer the search in the DFT code, 16 runs (124 atoms): 64 to 308 s each on 16 vCPUs (AMD EPYC, AMD EPYC 9755, Intel Xeon, Intel Xeon 6975P-C).", "search for sites and paths on the learned potential PET-OMat-S v1.0.0, corrected to the DFT points so far, 31 runs (124 atoms): 545 to 7,538 s each on 16 vCPUs (AMD EPYC, Intel Xeon).", "r²SCAN+rVV10 points that settle a minimum, and its search for lower states, in the DFT code, 7 runs (124 atoms): 323 to 1,184 s each on 16 vCPUs (AMD EPYC, Intel Xeon, Intel Xeon 6975P-C).", "r²SCAN+rVV10 points that settle a saddle, and its search for lower states, in the DFT code, 13 runs (124 atoms): 185 to 7,464 s each on 16 vCPUs (AMD EPYC, AMD EPYC 9755, Intel Xeon, Intel Xeon 6975P-C, Intel Xeon Platinum 8375C).", "r²SCAN+rVV10 single point of a clean slab, with the search for lower states, in the DFT code (123 atoms): 93 s on 16 vCPUs (AMD EPYC).", "r²SCAN+rVV10 states of a free atom in the DFT code (1 atoms): 708 s on 8 vCPUs (Intel Xeon).", "r²SCAN+rVV10 single point of a clean slab, for its band edges, in the DFT code (123 atoms): 9 s on one H200.", "rev-vdW-DF2 relaxation of a clean slab, 2 runs (123 atoms): 43 to 146 s each on 16 vCPUs (AMD EPYC).", "rev-vdW-DF2 single point of a clean slab, with the search for lower states, in the DFT code (123 atoms): 86 s on 16 vCPUs (AMD EPYC).", "rev-vdW-DF2 states of a free atom in the DFT code (1 atoms): 149 s on 8 vCPUs (AMD EPYC).", "rev-vdW-DF2 points that settle a minimum, and its search for lower states, in the DFT code (124 atoms): 427 s on 16 vCPUs (Intel Xeon Platinum 8488C).", "rev-vdW-DF2 single points that steer the search in the DFT code, 9 runs (124 atoms): 10 to 15 s each on one H100.", "rev-vdW-DF2 points that settle a saddle, and its search for lower states, in the DFT code, 6 runs (124 atoms): 37 to 134 s each on one H100.", "rev-vdW-DF2 points that settle a minimum, and its search for lower states, in the DFT code (124 atoms): 44 s on one H100.", "PBEsol relaxation of a clean slab, 2 runs (123 atoms): 29 to 96 s each on 16 vCPUs (AMD EPYC).", "PBEsol single point of a clean slab, with the search for lower states, in the DFT code (123 atoms): 79 s on 16 vCPUs (AMD EPYC).", "PBEsol states of a free atom in the DFT code (1 atoms): 95 s on 8 vCPUs (Intel Xeon).", "PBEsol points that settle a minimum, and its search for lower states, in the DFT code (124 atoms): 220 s on 16 vCPUs (AMD EPYC 9755).", "PBEsol single points that steer the search in the DFT code, 10 runs (124 atoms): 11 to 13 s each on one H100.", "PBEsol points that settle a saddle, and its search for lower states, in the DFT code, 6 runs (124 atoms): 29 to 68 s each on one H100.", "PBEsol points that settle a minimum, and its search for lower states, in the DFT code (124 atoms): 41 s on one H100.", "HSE06+D3(BJ) single point of a clean slab, with the search for lower states, in the DFT code (123 atoms): 34 s on one H100.", "HSE06+D3(BJ) states of a free atom in the DFT code (1 atoms): 145 s on 8 vCPUs (Intel Xeon).", "HSE06+D3(BJ) single point of a clean slab, for its band edges, in the DFT code (123 atoms): 9 s on one H100.", "HSE06+D3(BJ) single points, with the search for lower states, in the DFT code (124 atoms): 51 s on one H100."]}